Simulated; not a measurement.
{"formula": "Y3ZnN", "space_group": "Pnma", "property": "vacancy", "of": {"defect": "N vacancy", "charge": 0}, "method": {"name": "r²SCAN supercell, relaxed in a fixed cell", "program": "dft", "known_error": "In 25 pure metals the vacancy's energy was 0.3 eV from the measured one on average and up to 1.1 eV off; no alloy or metallic compound was checked, and of magnetic compounds only two oxides, whose O vacancies were 0.3 and 0.9 eV too high."}, "notes": ["It is in a supercell of 60 atoms that repeats every 9.5 Å.", "Its cell was run without spin, so no moment was looked for.", "In the compound the chemical potential of N is at most its element's, and wherever it is lower, the vacancy costs less by as much."], "caution": "The crystal's structure or ground state is in some doubt; see the notes after the results.", "values": {"formation_energy_with_its_atom_put_in_its_element_eV": 4.52, "the_same_with_no_atom_moved_eV": 4.74, "element_as": "N₂ molecules", "change_of_net_moment_muB": null}, "structure": {"cell": {"a": 6.754, "b": 9.478, "c": 6.641}, "sites": [["Y", "4c", 0.0068, 0.25, 0.0819], ["Y", "8d", 0.2365, 0.041, 0.7358], ["Zn", "4c", 0.4854, 0.25, 0.9876], ["N", "4a", 0, 0, 0]], "relaxed_in": "r²SCAN", "starting_structure": "a calculated one from the Alexandria database"}, "ground_state": {"method": "r²SCAN", "program": "dft", "energy_above_hull_meV_per_atom": 0, "magnetic_order": "none"}, "notes_on_the_results": {"notes": ["Relaxing moves the nearest atoms: 6 Y by 0.08 Å outwards on average.", "A learned potential (PET-OMat) gave DFT its first guess, and found no other low minimum by pushing the atoms around this vacancy.", "The remaining notes are on the crystal's structure and ground state.", "The ground state's bands, in r²SCAN, touch or overlap only slightly, and that functional can close a real gap."]}, "run_times": {"this_property": ["The learned potential PET-OMat, relaxations of a supercell with a vacancy (59 atoms, 1 defect position): 20 s on 16 vCPUs (Intel Xeon).", "r²SCAN relaxation in a fixed cell, 2 runs (12 k-points): 5 s (60 atoms, 4 steps) and 7 s (59 atoms, 5 steps) on one H100 GPU.", "r²SCAN single point, 3 runs: from 26 s (20 atoms, 36 k-points) to 5.5 min (20 atoms, 360 k-points) on 4 vCPUs (Intel Xeon), summing to 6.8 min.", "r²SCAN single point (59 atoms, 120 k-points): 6 s on one H100 GPU.", "r²SCAN single point (60 atoms, 120 k-points): 2.3 min on 16 vCPUs (AMD EPYC).", "Together these used 69 vCPU-minutes and 18 s of an H100.", "Its runs, timed or not, include those on the perfect crystal, but not any shared ones behind its element's energy."]}}